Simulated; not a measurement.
{"formula": "Hf5SnGe2", "space_group": "I4/mcm", "property": "Bader charges", "method": {"name": "r²SCAN, with Bader's analysis of the density", "program": "our DFT code", "known_error": "In our tests on over 100 crystals, our DFT code's and VASP's mean charges of an element differed by 0.01 e in the median, and by about 0.3 e at most, in perchlorates, where our DFT code's match a calculation with all the electrons."}, "notes": ["A Bader charge is not an oxidation state: in a salt it's usually smaller, and in an alloy it also counts how the atoms share the space.", "Our own script averages the atoms' charges, and gives any maximum of the density on a bond between two like atoms of a non-metal or metalloid to those atoms.", "Electrons between the atoms, as in an electride, count as an atom's unless the density has a maximum there.", "The values leave out spin–orbit coupling."], "structure": {"cell": {"a": 7.114, "c": 12.57}, "sites": [["Hf", "4c", 0, 0, 0], ["Hf", "16l", 0.156, 0.656, 0.1484], ["Sn", "4a", 0, 0, 0.25], ["Ge", "8h", 0.3588, 0.8588, 0]], "relaxed_in": "r²SCAN", "starting_structure": "a calculated one from the Alexandria database"}, "values": {"mean_charges_e": {"Hf": 1.04, "Sn": -1.83, "Ge": -1.7}, "mean_basin_volumes_Å3": {"Hf": 17.2, "Sn": 28.7, "Ge": 22.3}}, "ground_state": {"method": "r²SCAN", "program": "our DFT code", "energy_above_hull_meV_per_atom": 52, "magnetic_order": "none"}, "run_times": {"this_property": ["Our DFT code, r²SCAN single point with Bader charges (16 atoms, 288 k-points): 2.2 min on 4 vCPUs (Intel Xeon)."]}}